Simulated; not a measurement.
{"formula": "BaCeO3", "space_group": "Pnma", "property": "dielectric response", "method": {"name": "r²SCAN perturbation theory, at 0 K", "program": "dft", "known_error": "In our tests against measurements, in r²SCAN, electronic permittivities under 5, in transition metals' compounds, were typically 10% off (4 crystals), and static ones from 20 to 40 were 16% off (20, mostly measured at room temperature)."}, "notes": ["The indices and the reflectance, at normal incidence, hold well below the gap and above the vibrations, and the polarisability is by Clausius and Mossotti's relation. A single permittivity is a mean over directions, and the single index and the reflectance follow from the mean electronic permittivity. The principal indices are listed lowest first, and the birefringence is their spread.", "Tensors have x along a and y in the plane of a and b, and a Born tensor is that of the atom at its site's listed position, with a row for each direction of the field. An element's sites are numbered in the structure's order.", "The listed frequencies are harmonic, at Γ and transverse, with each degenerate set given once. Stability away from Γ wasn't calculated.", "The remaining notes are on the crystal's structure and ground state.", "The gap in r²SCAN is typically 20 to 30% too narrow, by our tests."], "values": {"static_permittivity": 28.7, "electronic_permittivity": 4.93, "ionic_permittivity": 23.8, "refractive_index": 2.22, "principal_refractive_indices": [2.213, 2.214, 2.233], "birefringence": 0.019, "reflectance_below_the_gap": 0.144, "electronic_polarisability_Å3_per_formula_unit": 11.6, "static_permittivity_tensor": [[30.3, 0, 0], [0, 29.2, 0], [0, 0, 26.7]], "electronic_permittivity_tensor": [[4.9, 0, 0], [0, 4.9, 0], [0, 0, 4.98]], "born_charges_e": [{"site": "Ba", "mean": 2.65, "tensor": [[2.6, 0, 0.16], [0, 2.56, 0], [0.15, 0, 2.79]]}, {"site": "Ce", "mean": 5.65, "tensor": [[5.58, -0.1, -0.15], [-0.16, 5.66, -0.3], [0.22, 0.51, 5.69]]}, {"site": "O1", "mean": -2.77, "tensor": [[-1.62, 0, -0.07], [0, -4.73, 0], [-0.04, 0, -1.95]]}, {"site": "O2", "mean": -2.76, "tensor": [[-3.28, 0.08, 1.52], [0.09, -1.74, 0.04], [1.5, 0.02, -3.27]]}], "infrared_active_frequencies_cm-1": [70, 80, 91, 102, 107, 116, 153, 154, 174, 182, 187, 198, 200, 206, 206, 250, 257, 264, 272, 292, 359, 363, 364, 370, 379], "permittivity_that_each_adds": [0.1, 0.5, 1.04, 2.73, 1.54, 1.55, 0.09, 0.1, 0.62, 2.54, 2.37, 1.0, 0.18, 1.8, 0.02, 1.33, 1.42, 0.43, 0.0, 0.0, 0.56, 1.65, 0.92, 0.08, 1.25], "other_optical_frequencies_cm-1": [56, 70, 85, 86, 88, 93, 93, 100, 108, 114, 114, 128, 176, 188, 197, 214, 231, 234, 243, 247, 294, 303, 315, 318, 324, 333, 350, 363, 371, 587, 647, 672], "highest_polar_longitudinal_frequency_cm-1": 589}, "structure": {"cell": {"a": 6.238, "b": 8.799, "c": 6.249}, "sites": [["Ba", "4c", 0.0228, 0.25, 0.4927], ["Ce", "4a", 0, 0, 0], ["O", "4c", 0.4827, 0.25, 0.5789], ["O", "8d", 0.2215, 0.5427, 0.7224]], "relaxed_in": "r²SCAN", "starting_structure": "a measured one from the Crystallography Open Database"}, "ground_state": {"method": "r²SCAN", "program": "dft", "energy_above_hull_meV_per_atom": 0, "magnetic_order": "none"}, "notes_on_the_results": {"notes": ["Of the 23.8 that the ions add to the mean permittivity, 2.73 comes from the vibration at 102 cm⁻¹ (kinetic energy 55% Ba, 23% O and 22% Ce), 2.54 from that at 182 cm⁻¹ (52% O and 46% Ce) and 2.37 from that at 187 cm⁻¹ (50% Ce and 49% O). The lowest vibration that adds 0.1 or more is at 70 cm⁻¹ (87% Ba and 10% Ce), and adds 0.10. The polar vibrations' mean frequency, weighted by what each adds and taken over inverse squares, is 149 cm⁻¹.", "The lowest optical vibration's kinetic energy is 61% Ba and 39% O, and the highest one's 100% O.", "The structure's symmetry forbids piezoelectricity."]}, "run_times": {"this_property": ["r²SCAN DFPT Γ-point phonons, permittivity and Born charges with their ground state (20 atoms, 54 k-points, 96-point k-mesh for the field's response in a reduced basis): 17 min on 16 vCPUs (Intel Xeon Platinum 8375C)."]}}